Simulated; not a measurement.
{"step": "H in the O vacancy + H on a nearby anion → the vacancy + H₂, in a cell of charge +2", "site": "a vacancy of O", "place": "0.8 Å into the amorphous InGa₃Zn₂O₈ from interface 2, amorphous InGa₃Zn₂O₈ over amorphous Al₂O₃", "stack": "amorphous Al₂O₃ on amorphous InGa₃Zn₂O₈", "series": ["the reactions of one O vacancy (at O135, a vacancy of O) in a stack of amorphous Al₂O₃ on amorphous InGa₃Zn₂O₈, by the reagent", "the step H in the O vacancy + H on a nearby anion → the vacancy + H₂, in a cell of charge +2, at the O vacancy of amorphous InGa₃Zn₂O₈ in a stack of amorphous Al₂O₃ on amorphous InGa₃Zn₂O₈, by its depth at interface 2, amorphous InGa₃Zn₂O₈ over amorphous Al₂O₃", "H in the O vacancy + H on a nearby anion → the vacancy + H₂, in a cell of charge +2, at the vacancy that O135 leaves in a stack of amorphous Al₂O₃ on amorphous InGa₃Zn₂O₈, and in stacks made from the same glass, by the channel's share of In among In and Ga"], "model": "The clean cell has 270 atoms and is 11.0 × 11.0 Å in the plane. It repeats 14 Å of amorphous InGa₃Zn₂O₈ and 11 Å of amorphous Al₂O₃, with no vacuum. The periodic stack has 14 Å of amorphous InGa₃Zn₂O₈ and 11 Å of amorphous Al₂O₃, with two abrupt interfaces and no hydrogen. Both glasses were melted and quenched together, with walls to keep their cations from mixing, on the learned potential NEP89, and then annealed on the learned potential PET-MAD, while a restraint kept the layers from polarising along the normal. This one was chosen from 8 that r²SCAN relaxed, by their energies, gaps, built-in fields and odd coordinations. It was quenched as InGaZnO₄, and Ga then replaced half of the In, evenly in depth and on the sites with fewer neighbours. r²SCAN aged it by keeping whichever of 1022 local disturbances lowered it, and relaxed its atoms and its period at a fixed area. The glass rearranged on that replacement, with atoms moving by up to 2.2 Å, so a site may have other neighbours than in the InGaZnO₄ stack. It is one model of many possible local structures.", "method": "Plane-wave PAW DFT in our DFT code, with waves that fade out about a cutoff of 510 eV and end at 561, the one k-point (¼, ¼, ¼) and 0.01 eV of Gaussian smearing. A model of springs sketched routes for this step, with its possible partners and the sides from which they meet. A learned potential followed those, and proposed 4 routes. The meta-GGA r²SCAN took a single point at each one's top, and relaxed the ends of each, with all atoms free in a fixed lattice. It ran a climbing-image nudged elastic band of five inner images on 2 of them, and the one with about the lowest top is given, with a preference for the named bonds and for low ends. That path dipped under an end, so it was run again from the dip. The screened hybrid HSE06 then relaxed that route's ends and band again. The values in the double range-separated hybrid HISS are single points on HSE06's structures. A charge's periodic images are removed by this study's own solution of Komsa and Pasquarello's model for layered dielectrics. In each structure that model's Gaussian charge was moved across the layers by its fitted dipole over that charge, and by 4 Å at most. The dipole was fitted again there, and that correction is the one used unless it gave a lower energy. A band edge is the bulk's in the same functional, lined up by the potential in its layer. Every functional's start, top and end were solved with a search for lower electronic states. This is one step at one site of one model, and another mechanism can be lower. The energies have no vibrations, tunnelling or temperature.", "known_errors": "Against 10 measured activation energies of H₂'s reaction with dangling bonds and of the H's loss, with zero-point terms, HSE06 was 0.35 eV off on average (16% of their size). That missed our marks, but beat predicting no change between like cases. The others' mean misses were: HISS 0.36 eV (17%), r²SCAN 0.39 eV (18%). At the Si and Ge of a channel, its barriers counted from H₂ in the gas were on average 0.33 eV too low (21%), and its energies to free an H atom 0.48 eV too high (18%). Some of the measured barriers count from H₂ dissolved in the oxide, which could move that first error by 0.1 eV (6%) either way. Those are all in Si, SiGe, SiC or SiO₂, and no other material's, passivant's or step's energy was checked. In 162 cases drawn at random, a wider search from another seed found a top over 0.1 eV lower in r²SCAN for 11, by up to 1.05 eV (65% of its barrier). In 124 cases, VASP's r²SCAN barrier on the same structures differed by 0.01 eV on average (0.9%).", "notes": ["In r²SCAN another route's start, with the reactants placed otherwise, lies 0.47 eV under this one's, so the barrier from there is that much higher.", "The two paths differ in whether Ga5–H271 changes, so some of the functionals' spread may come from that."], "conventions": "The reaction energy is the end's less the start's. Each is this route's own local minimum, with the reactants or the products side by side, and their lowest form can lie well under it. Atoms keep their numbers in the clean stack, but for added ones and the site's own H, which follow those, and z runs across the layers. Each near atom is given in one periodic image, so a bond may cross the cell's edge. An IAO charge is an atom's charge in our DFT code's intrinsic atomic orbitals. This thin cell's gap is wider than the bulk's, so it can hold a carrier on atoms that it would leave in a thick layer.", "bonds_in_HSE06": {"broken": ["Al151–O236", "Al181–H271", "Al185–O249", "O256–H272"], "formed": ["Ga35–O256", "Zn49–O88", "O73–Al181", "O97–Al187", "Al159–O249", "Al181–O236", "Al185–O236", "H271–H272"]}, "barrier_eV": {"HSE06": 0.65, "HISS": 0.67, "r²SCAN": 0.58}, "reverse_barrier_eV": {"HSE06": 1.05, "HISS": 1.14, "r²SCAN": 1.0}, "reaction_energy_eV": {"r²SCAN": -0.41}, "agreement_of_the_functionals": {"spread_of_the_barrier": "0.09 eV, or 14% of HSE06's barrier", "all_give_the_reaction_energy_one_sign": true}, "paths": {"HSE06": {"distance_along_it_angstrom": [0.0, 1.03, 1.98, 2.89, 4.01, 4.99, 6.05], "uncorrected_energy_eV": [0.0, 0.19, 0.35, 0.68, 0.12, -0.17, -0.4], "lengths_angstrom": {"Ga5–H271": [1.96, 2.34, 2.67, 2.93, 3.04, 3.09, 3.0], "Ga32–H271": [3.16, 3.17, 3.15, 3.14, 3.43, 3.46, 3.46], "Ga35–O256": [2.89, 2.69, 2.51, 2.32, 2.02, 2.01, 2.01], "Zn49–O88": [2.57, 2.51, 2.43, 2.34, 2.27, 2.25, 2.26], "O73–Al181": [2.48, 2.58, 2.53, 2.07, 2.0, 2.05, 2.09], "O97–Al187": [2.6, 2.61, 2.6, 2.58, 2.53, 2.22, 2.09], "Al151–O236": [1.85, 1.84, 1.84, 1.86, 2.12, 2.8, 3.21], "Al159–O249": [2.35, 2.32, 2.3, 2.29, 2.29, 2.08, 1.91], "Al181–O236": [3.24, 3.26, 3.21, 2.95, 2.1, 1.83, 1.84], "Al181–H271": [1.69, 1.62, 1.61, 1.71, 2.26, 2.32, 2.24], "Al185–O236": [2.89, 2.9, 2.95, 3.01, 2.94, 2.39, 1.87], "Al185–O249": [1.86, 1.87, 1.87, 1.87, 1.89, 1.98, 2.53], "O256–H272": [1.01, 0.97, 0.98, 1.35, 2.34, 2.63, 2.86], "H271–H272": [3.2, 2.56, 1.58, 0.9, 0.75, 0.75, 0.76]}}, "r²SCAN": {"distance_along_it_angstrom": [0.0, 0.92, 1.96, 2.88, 3.97, 5.05, 6.07], "uncorrected_energy_eV": [0.0, 0.18, 0.36, 0.61, 0.11, -0.22, -0.41], "lengths_angstrom": {"Ga5–H271": [1.9, 2.18, 2.66, 2.92, 3.0, 3.03, 2.98], "Ga32–H271": [3.17, 3.16, 3.16, 3.13, 3.42, 3.48, 3.47], "Ga35–O256": [2.89, 2.69, 2.46, 2.28, 2.01, 2.01, 2.01], "Zn49–O88": [2.55, 2.49, 2.4, 2.31, 2.26, 2.24, 2.25], "O73–Al181": [2.5, 2.61, 2.58, 2.09, 2.0, 2.06, 2.11], "O97–Al187": [2.61, 2.62, 2.61, 2.59, 2.54, 2.21, 2.1], "Al151–O236": [1.85, 1.85, 1.84, 1.86, 2.07, 2.84, 3.2], "Al159–O249": [2.37, 2.36, 2.32, 2.31, 2.32, 2.06, 1.91], "Al181–O236": [3.24, 3.26, 3.22, 2.97, 2.15, 1.83, 1.85], "Al181–H271": [1.71, 1.65, 1.61, 1.71, 2.23, 2.31, 2.24], "Al185–O236": [2.9, 2.9, 2.94, 3.01, 2.94, 2.28, 1.87], "Al185–O249": [1.86, 1.87, 1.87, 1.87, 1.89, 2.0, 2.55], "O256–H272": [1.02, 0.98, 0.99, 1.34, 2.31, 2.61, 2.87], "H271–H272": [3.22, 2.65, 1.61, 0.91, 0.75, 0.75, 0.76]}}}, "hydrogen's_vibrations_in_r²SCAN": {"moving_atoms_with_all_others_held": ["H271", "H272"], "harmonic_modes_per_cm": {"start": [773, 906, 919, 1371, 1526, 2486], "top": ["233i", 557, 1015, 1227, 1549, 2225], "end": [345, 443, 505, 635, 930, 4124]}, "zero_point_energy_to_add_eV": {"barrier": {"H": -0.087, "D": -0.062}, "reverse_barrier": {"H": -0.025, "D": -0.018}, "reaction_energy": {"H": -0.062, "D": -0.044}}}, "rates": {"about": "Estimates as (kT/h) exp(−barrier/kT), with any zero-point term above, and with no entropy or tunnelling. They are for atoms that already lie as at that end, so the supply of a reactant isn't in them. A barrier under 0.15 eV has none, nor has a path with no top between its ends, or an end that is held or that lies over a dip. The isotope ratio is from the harmonic partition functions of the modes above. An error of 0.1 eV is a factor of 18 at 125 °C, and of 6 at 400 °C.", "forward at 125 °C": {"log10_per_second": {"HSE06": 5.8, "HISS": 5.5, "r²SCAN": 6.7}, "spread_in_decades": 1.2, "rate_over_that_with_D_for_every_moving_H": 2.2}, "forward at 400 °C": {"log10_per_second": {"HSE06": 8.9, "HISS": 8.8, "r²SCAN": 9.5}, "spread_in_decades": 0.7, "rate_over_that_with_D_for_every_moving_H": 1.7}, "reverse at 125 °C": {"log10_per_second": {"HSE06": -0.1, "HISS": -1.2, "r²SCAN": 0.6}, "spread_in_decades": 1.8, "rate_over_that_with_D_for_every_moving_H": 1.9}, "reverse at 400 °C": {"log10_per_second": {"HSE06": 5.5, "HISS": 4.8, "r²SCAN": 5.8}, "spread_in_decades": 1.0, "rate_over_that_with_D_for_every_moving_H": 1.9}}, "electrons_in_HSE06": {"gap of amorphous InGa₃Zn₂O₈, eV": 2.86, "start": {"iao_charges": {"H271": -0.24, "H272": 0.38, "Al181": 1.23, "Ga5": 1.08, "Ga32": 1.16, "O256": -0.74}}, "top": {"iao_charges": {"H271": -0.17, "H272": 0.24, "Al181": 1.27, "Ga5": 1.13, "Ga32": 1.16, "O256": -0.75}}, "end": {"iao_charges": {"H271": 0.1, "H272": -0.02, "Al181": 1.29, "Ga5": 1.12, "Ga32": 1.16, "O256": -0.78}}}, "ends_in_HSE06": {"start": [{"atom": "H271", "bonds_angstrom": {"Al181": 1.692}}, {"atom": "H272", "bonds_angstrom": {"O256": 1.015}}, {"atom": "Al181", "bonds_angstrom": {"H271": 1.692, "O114": 1.77, "O194": 1.771, "O208": 1.785}, "bond_angles_degrees": [97.9, 100.6, 103.2, 115.7, 116.0, 123.8]}, {"atom": "Ga5", "bonds_angstrom": {"O257": 1.879, "O121": 1.897, "O96": 1.96, "O89": 1.962}, "bond_angles_degrees": [75.0, 93.6, 97.0, 104.5, 129.4, 137.0]}, {"atom": "Ga32", "bonds_angstrom": {"O257": 1.806, "O80": 1.84, "O209": 1.855, "O256": 1.88}, "bond_angles_degrees": [82.8, 98.8, 107.3, 114.4, 124.6, 129.0]}, {"atom": "O256", "bonds_angstrom": {"H272": 1.015, "Ga32": 1.88, "Ga34": 1.884}, "bond_angles_degrees": [101.4, 122.0, 136.6]}], "end": [{"atom": "H271", "bonds_angstrom": {"H272": 0.757}}, {"atom": "H272", "bonds_angstrom": {"H271": 0.757}}, {"atom": "Al181", "bonds_angstrom": {"O194": 1.781, "O114": 1.826, "O208": 1.836, "O236": 1.843, "O73": 2.092}}, {"atom": "Ga5", "bonds_angstrom": {"O257": 1.843, "O96": 1.867, "O121": 1.868, "O89": 1.934}, "bond_angles_degrees": [80.1, 96.1, 102.6, 121.7, 124.2, 130.2]}, {"atom": "Ga32", "bonds_angstrom": {"O256": 1.821, "O80": 1.843, "O257": 1.883, "O209": 1.899}, "bond_angles_degrees": [80.2, 101.2, 103.9, 111.5, 124.8, 138.0]}, {"atom": "O256", "bonds_angstrom": {"Ga32": 1.821, "Ga34": 1.822, "Ga35": 2.013}, "bond_angles_degrees": [103.7, 121.6, 134.3]}]}, "near_atoms_in_HSE06_angstrom": {"start": {"H272": [-1.48, 0.93, 0.6], "H271": [0.74, -1.03, -0.61], "O256": [-1.25, -0.05, 0.75], "Ga34": [0.03, -0.59, 2.03], "Al181": [1.21, 0.14, -1.74], "Ga32": [-2.41, -0.89, -0.46], "O67": [1.68, 0.06, 1.75], "O208": [-0.1, 1.17, -2.38], "O121": [0.33, -2.36, 1.44], "O73": [-0.31, -1.45, -2.87], "O257": [-1.78, -2.58, -0.32], "O114": [2.33, 1.38, -1.15], "Ga5": [0.08, -2.86, -0.38], "O109": [-2.21, 2.21, 0.65], "Ga35": [-1.7, 2.27, 2.42], "O209": [-2.64, 0.01, -2.06], "Al166": [-1.23, -0.02, -3.15], "O231": [-0.1, 1.77, 3.06], "Zn48": [2.72, -1.54, 1.43], "O194": [2.24, -0.89, -2.75], "Al160": [1.18, -2.22, -3.22], "O89": [1.2, -3.45, -1.87], "O80": [-4.1, -0.26, -0.13], "O93": [3.35, -2.5, -0.2], "Al185": [-0.01, 2.79, -3.14], "O91": [-2.56, 1.06, 3.68], "Zn49": [-4.08, 1.73, 0.59], "Al148": [-4.45, 0.46, -1.92], "O96": [0.29, -4.79, -0.13], "O236": [0.79, 0.65, -4.91], "O118": [-1.36, -4.53, -2.28], "O249": [1.71, 3.1, -3.78], "Al143": [0.3, -5.4, -1.93], "Al151": [-0.48, -0.11, -6.02], "O97": [3.85, -4.21, -2.75], "Al187": [3.03, 4.37, -3.21], "O88": [-5.16, 4.06, 0.39], "Al159": [1.17, 4.88, -5.21]}, "top, those over 0.1 Å from the start": {"H272": [0.0, 0.0, 0.0], "H271": [0.77, -0.27, -0.38], "O256": [-1.04, 0.03, 0.87], "Ga34": [0.1, -0.68, 2.17], "Al181": [1.18, 0.31, -1.94], "Ga32": [-2.34, -0.65, -0.28], "O67": [1.77, -0.05, 1.91], "O208": [-0.13, 1.37, -2.44], "O73": [-0.13, -1.15, -2.59], "O257": [-1.84, -2.44, -0.28], "O114": [2.37, 1.47, -1.28], "Ga5": [-0.1, -3.06, -0.3], "O109": [-2.34, 2.2, 0.42], "Ga35": [-1.64, 1.93, 2.06], "O209": [-2.62, 0.1, -1.99], "Al166": [-1.25, 0.12, -3.08], "O231": [-0.1, 1.64, 3.0], "Zn48": [2.8, -1.6, 1.46], "O194": [2.32, -0.86, -2.65], "Al160": [1.21, -2.15, -3.1], "O89": [1.16, -3.37, -1.75], "Al185": [-0.04, 2.97, -3.19], "O91": [-2.54, 0.89, 3.53], "Zn49": [-4.19, 1.93, 0.57], "O96": [0.23, -4.89, -0.1], "O118": [-1.36, -4.38, -2.21], "O249": [1.7, 3.19, -3.84]}, "end, those over 0.1 Å from the start": {"H272": [0.55, -0.67, -0.74], "H271": [1.03, -0.31, -0.28], "O256": [-1.43, -0.06, 1.23], "Ga34": [0.02, -0.7, 2.13], "Al181": [1.16, -2.37], "Ga32": [-2.42, -0.66, -0.18], "O67": [1.64, -0.02, 1.66], "O208": [-0.48, 1.25, -2.12], "O121": [0.33, -2.46, 1.41], "O73": [-0.09, -1.14, -2.83], "O257": [-1.81, -2.44, -0.32], "O114": [2.29, 1.49, -1.36], "Ga5": [-0.09, -3.1, -0.29], "O109": [-2.34, 2.17, 0.34], "Ga35": [-1.71, 1.77, 2.01], "O209": [-2.77, -0.15, -1.97], "Al166": [-1.39, -0.01, -3.0], "O231": [-0.13, 1.69, 2.99], "O194": [2.34, -0.81, -2.76], "Al160": [1.27, -2.16, -3.1], "O89": [1.18, -3.31, -1.73], "O80": [-4.19, -0.16, -0.02], "Al185": [-0.11, 2.65, -3.18], "O91": [-2.56, 0.89, 3.65], "Zn49": [-4.2, 2.0, 0.56], "O96": [0.25, -4.92, -0.14], "O236": [0.99, 1.37, -3.97], "O118": [-1.35, -4.43, -2.23], "O249": [2.07, 3.64, -3.99], "Al151": [-0.76, -0.23, -6.14], "Al187": [3.25, 4.83, -3.24], "Al159": [1.29, 4.95, -5.14]}}, "other_routes_in_r²SCAN": ["Its top lies 0.26 eV over the given one's."], "run_times": ["r²SCAN relaxation in our DFT code (270 atoms): 85 s on 16 vCPUs (AMD EPYC).", "r²SCAN single point with a search for lower states in our DFT code, 4 runs (270 to 271 atoms): 137 to 227 s each on 16 vCPUs (AMD EPYC, Intel Xeon).", "sketches of the reaction's routes from a model of springs, 2 runs: 5 to 9 s each on 2 vCPUs (AMD EPYC).", "searches for saddles and their ends with a learned potential, and not DFT, 2 runs (271 atoms): 54 to 148 s each on one shared H100.", "r²SCAN single point in our DFT code, 14 runs (271 atoms): 41 to 177 s each on 16 vCPUs (AMD EPYC, Intel Xeon).", "r²SCAN relaxation of a reaction's end in our DFT code, 32 runs (271 atoms): 56 to 434 s each on 16 vCPUs (AMD EPYC, Intel Xeon).", "r²SCAN elastic band in our DFT code, 6 runs (271 atoms): 1,047 to 3,214 s each on 16 vCPUs (AMD EPYC, Intel Xeon).", "HSE06 relaxation in our DFT code (270 atoms): 25 s on one H200.", "HSE06 single point with a search for lower states in our DFT code (270 atoms): 588 s on 32 vCPUs (AMD EPYC).", "HSE06 relaxation of a reaction's end in our DFT code, 2 runs (271 atoms): 14 to 32 s each on one H200.", "HSE06 elastic band in our DFT code (271 atoms): 102 s on one H200.", "HSE06 single point with a search for lower states in our DFT code, 3 runs (271 atoms): 34 to 36 s each on one H200.", "HISS single point with a search for lower states in our DFT code, 3 runs (271 atoms): 49 to 71 s each on one H200.", "HISS single point with a search for lower states in our DFT code (270 atoms): 559 s on 32 vCPUs (AMD EPYC).", "r²SCAN displacements of hydrogen in our DFT code, 3 runs (271 atoms): 273 to 763 s each on 16 vCPUs (AMD EPYC, Intel Xeon).", "search of the reaction's routes with the learned potential PET-MAD (271 atoms): 1,253 s on 16 vCPUs (Intel Xeon)."]}